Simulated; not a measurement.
{"formula": "NaCaMn2(HPO4)2(PO4)", "space_group": "C2/c", "property": "electronic permittivity and Born charges", "method": {"name": "HSE06 perturbation theory, with the ions held, on the structure from r²SCAN+U (U = 1.7 eV on Mn), in its magnetic order", "program": "dft", "known_error": "In our tests of HSE06 on 15 magnetic insulators, beside four in which it gave no value or didn't finish, the electronic permittivity was typically 6% from the measured one, and no crystal's mean error was much over 10%, except in two compounds of Eu, whose values were 20 and 51% too high, but no tested crystal was molecular or hydrogen-bonded."}, "notes": ["The indices and the reflectance, at normal incidence, hold well below the gap and above the vibrations, and the polarisability is by Clausius and Mossotti's relation. A single permittivity is a mean over directions, and the single index and the reflectance follow from the mean electronic permittivity. The principal indices are listed lowest first, and the birefringence is their spread.", "Tensors have x along a and y in the plane of a and b, and a Born tensor is that of the atom at its site's listed position, with a row for each direction of the field. An element's sites are numbered in the structure's order.", "The structure's stability wasn't tested in HSE06.", "The remaining notes are on the crystal's structure and ground state.", "In our tests on oxides of divalent Mn or Ni, the gap in r²SCAN with a U was mostly too narrow, by up to 1.8 eV.", "r²SCAN+U can choose the wrong magnetic order, or give one to a crystal that really has none."], "values": {"electronic_permittivity": 2.67, "refractive_index": 1.63, "principal_refractive_indices": [1.616, 1.63, 1.657], "birefringence": 0.041, "reflectance_below_the_gap": 0.058, "electronic_polarisability_Å3_per_formula_unit": 20.2, "electronic_permittivity_tensor": [[2.63, 0, -0.02], [0, 2.75, 0], [-0.02, 0, 2.64]], "born_charges_e": [{"site": "Na", "mean": 1.15, "tensor": [[1.28, 0, 0.1], [0, 1.12, 0], [0.06, 0, 1.05]]}, {"site": "Ca", "mean": 2.47, "tensor": [[2.7, 0, -0.05], [0, 2.14, 0], [-0.01, 0, 2.57]]}, {"site": "Mn", "mean": 2.43, "tensor": [[2.41, -0.19, -0.1], [0.1, 2.48, -0.02], [-0.11, -0.02, 2.4]]}, {"site": "H", "mean": 0.9, "tensor": [[0.44, -0.64, 0.15], [-0.37, 1.89, -0.35], [0.08, -0.32, 0.38]]}, {"site": "P1", "mean": 3.55, "tensor": [[3.84, 0, 0.16], [0, 3.28, 0], [0.18, 0, 3.52]]}, {"site": "P2", "mean": 3.47, "tensor": [[3.02, -0.18, -0.21], [-0.09, 3.74, 0.15], [-0.14, 0, 3.64]]}, {"site": "O1", "mean": -1.79, "tensor": [[-1.56, 0.24, -0.11], [0.15, -1.55, 0.57], [-0.04, 0.57, -2.26]]}, {"site": "O2", "mean": -1.83, "tensor": [[-2.31, -0.73, -0.17], [-0.58, -2.03, -0.13], [-0.25, -0.18, -1.15]]}, {"site": "O3", "mean": -1.64, "tensor": [[-1.32, 0.27, -0.01], [0.26, -2.43, 0.08], [-0.01, 0.04, -1.18]]}, {"site": "O4", "mean": -1.62, "tensor": [[-1.95, 0.43, -0.27], [0.39, -1.91, 0.18], [-0.23, 0.17, -0.99]]}, {"site": "O5", "mean": -1.76, "tensor": [[-1.36, 0.18, 0.16], [0.12, -1.62, 0.56], [0.18, 0.62, -2.29]]}, {"site": "O6", "mean": -1.75, "tensor": [[-1.28, 0.23, 0.47], [0.12, -1.84, -0.6], [0.41, -0.57, -2.12]]}]}, "structure": {"cell": {"a": 12.523, "b": 12.452, "c": 6.719, "beta": 115.32}, "sites": [["Na", "4e", 0, 0.052, 0.25], ["Ca", "4e", 0, 0.7131, 0.25], ["Mn", "8f", 0.2184, 0.1631, 0.6408], ["H", "8f", 0.1265, 0.5006, 0.8008], ["P", "4e", 0, 0.3099, 0.25], ["P", "8f", 0.2133, 0.1038, 0.1149], ["O", "8f", 0.0451, 0.2373, 0.4565], ["O", "8f", 0.0984, 0.3821, 0.2411], ["O", "8f", 0.1487, 0.0021, 0.5939], ["O", "8f", 0.1527, 0.4223, 0.8402], ["O", "8f", 0.1601, 0.1691, 0.902], ["O", "8f", 0.2171, 0.1704, 0.3082]], "relaxed_in": "r²SCAN+U (U = 1.7 eV on Mn)", "starting_structure": "a measured one from the Crystallography Open Database"}, "ground_state": {"method": "r²SCAN+U", "program": "dft", "energy_above_hull_meV_per_atom": 0, "magnetic_order": "antiferromagnetic"}, "run_times": {"this_property": ["HSE06 single point (84 atoms, 4 k-points, spin-polarised): 58 s on 16 vCPUs (AMD EPYC).", "HSE06 DFPT permittivity and Born charges with their ground state (84 atoms, 4 k-points, further k-points of its own for the field's response, spin-polarised): 32 min on 32 vCPUs (Intel Xeon).", "Together these used 17 vCPU-hours."]}}